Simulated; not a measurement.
{"formula": "Cu2CdGeSe4", "space_group": "I-42m", "property": "point defect", "of": {"defect": "Co on Cu's site"}, "method": {"name": "DD-RSH-CAM supercell at one k-point, with the atoms held where r²SCAN left them after a search in PBEsol, and corrected for its size", "program": "VASP 6.6.1, with our DFT code for the band gap and the permittivities, and pydefect 0.10.1 for the correction", "known_error": "Only four levels of V to Ni in semiconductors were checked, which were 0.5 eV from measured ones on average and up to 1.2."}, "notes": ["Those differ slightly, which adds to the error of any difference between the runs, and can by itself fail a check.", "Charges from +4 to −2 were calculated, in a supercell of 48 atoms whose images lie 10.7 Å apart. There, at one mean-value k-point, away from Γ, VASP relaxed 36 defect structures with PBEsol, and then, with r²SCAN, the best at each charge that the defect held. A relaxation stops, often at its first step in the second functional, once it is predicted to gain under 4 meV more in the first or 8 meV in the second, and that gain is counted. One that runs out of steps may have up to 50 meV left. The size correction (after Kumagai and Oba) uses a static permittivity of 13.2 to 13.5 by axis, from our DFT code's perturbation theory with r²SCAN. That functional gives this crystal a direct gap of only 0.16 eV, so the permittivity is a rough one, from a coarse k-mesh that avoids the points of high symmetry.", "The remaining notes are on the crystal's structure and ground state.", "r²SCAN puts Cu's and Ag's filled d levels too high, so such a compound's gap is typically 0.6 to 1.1 eV too narrow, and can close."], "caution": "Some of these results are doubtful; see the notes after them.", "structure": {"cell": {"a": 5.773, "c": 11.081}, "sites": [["Cu", "4d", 0, 0.5, 0.25], ["Cd", "2a", 0, 0, 0], ["Ge", "2b", 0, 0, 0.5], ["Se", "8i", 0.2307, 0.2307, 0.3648]], "relaxed_in": "r²SCAN", "starting_structure": "a calculated one from the Materials Project"}, "values": {"host_band_gap_eV": 1.21, "stable_charges": null, "transition_levels": [{"charges": "+4/+1", "above_valence_band_eV": null, "below_conduction_band_eV": null}, {"charges": "+1/0", "above_valence_band_eV": null, "below_conduction_band_eV": null}]}, "ground_state": {"method": "r²SCAN", "program": "our DFT code", "energy_above_hull_meV_per_atom": 3, "magnetic_order": "none"}, "notes_on_the_results": {"notes": ["VASP then ran DD-RSH-CAM on four of the defect's structures and on the perfect cell, with the atoms held. Those are the states that were stable in r²SCAN or might become so, with any other spin that lay lowest in PBEsol but that neither of the two could hold, and the hybrid hasn't tested any other charge. The valence-band top is the perfect cell's highest level, moved by r²SCAN's step from its k-point to the true top, and the gap of 1.2 eV is DD-RSH-CAM's by our DFT code. DD-RSH-CAM's share of exact exchange falls from 100% at short range to 8% at long range, which is the inverse of the crystal's electronic permittivity, and is half way between at 0.4 Å. In our tests DD-RSH-CAM gives Cu₂O its measured gap, but makes those of CuCl, CuBr and CuI 0.5 to 0.8 eV too wide.", "As the Fermi level rises through the gap, the defect's charge seems to go from +4 to +1, then 0. (+4/+1) isn't settled: at a charge of +3, a further electron may well be held like the one before it, but this method can't show by how much. The charge of +1 may not be stable at all, since the state at a charge of +2 may lie lower. (+1/0) isn't settled: at a charge of 0, a further electron may well be held like the one before it, but this method can't show by how much. It isn't known whether the defect can turn negative.", "Counting from the valence-band top, the study from r²SCAN's energies, in HSE06's gap of 0.8 eV, has (+1/0) at 0.79 eV. That puts (+1/0) 0.06 eV below HSE06's conduction-band bottom.", "At a charge of +1, with three unpaired electrons and 97% of the atoms' spin on one Co, it has 4 Se at 2.41 Å, where Cu had 4 Se at 2.41 Å. At a charge of +4, with two unpaired electrons and 49% of the atoms' spin on one Co, it has 4 Se at 2.36 Å, where Cu had 4 Se at 2.41 Å.", "In DD-RSH-CAM some of the charge is in a band at a charge of +2, so that state is left out.", "At a charge of +4, DD-RSH-CAM leaves a force of 1.0 eV/Å, net of any in the perfect cell, on an atom, so that state might gain up to some tenths of an eV by relaxing.", "Where Co has a partly filled d or f shell, its levels are less sure, since its structures and spins come from semilocal functionals, and a hybrid too can misplace such a shell. At a charge of +4 the host's own atoms have taken moments in the hybrid, which the runs without spin lack. That can make it far too stable, so these levels and energies can't be trusted.", "These further numbers aren't settled. By DD-RSH-CAM's own states, at +4, +2, +1 and 0, (+4/+1) lies 0.49 eV above the valence-band top, and (+1/0) lies 1.01 eV inside the conduction band.", "No charge more positive than +4 was calculated, though it may reach one, so a level may be missing. Only the nearest neighbours are listed, so longer bonds may be left out.", "The remaining notes are on the crystal's structure and ground state.", "An estimate puts this formula's other structure higher. It rests on a stored DFT result in our DFT code's r²SCAN+rVV10, shifted by a fit to the scale of our DFT code's r²SCAN. Only the shift depends on a structure that a learned potential relaxed."]}, "run_times": {"this_property": ["Our DFT code, r²SCAN DFPT permittivity and Born charges with their ground state (8 atoms, 200 k-points, 10×10×10 k-mesh for the density and further k-points of its own for the field's response): 74 s on 16 vCPUs (AMD EPYC).", "Our DFT code, RPA@r²SCAN dielectric matrix at one q-point with its ground state (8 atoms, 4 k-points, 770 empty bands, 150 eV screening cutoff): 24 s on 16 vCPUs (AMD EPYC).", "Our DFT code, DD-RSH-CAM single point (8 atoms, 75 k-points): 71 s on 16 vCPUs (AMD EPYC).", "Our DFT code, DD-RSH-CAM's screened stand-in single point with band energies (8 atoms, 75 k-points, bands at 1 k-point): 77 s on 16 vCPUs (AMD EPYC).", "Our DFT code, r²SCAN single point (8 atoms, 75 k-points): 8 s on 4 vCPUs (AMD EPYC).", "Our DFT code, HSE06 single point with band energies, 2 runs (8 atoms, 75 k-points): 41 s (bands at 1 k-point) and 57 s (bands at 3 k-points) on 16 vCPUs (AMD EPYC).", "Our DFT code, HSE06 single point (8 atoms, 75 k-points): 34 s on 16 vCPUs (AMD EPYC).", "Our DFT code, r²SCAN single point with band energies (8 atoms, 5×5×5 k-mesh, bands at 4 k-points): 15 s on 4 vCPUs (AMD EPYC).", "Our DFT code, r²SCAN DFPT permittivity and Born charges with their ground state (8 atoms, 75 k-points): 18 min on 4 vCPUs (AMD EPYC).", "Our DFT code, r²SCAN DFPT Γ-point phonons with their ground state (8 atoms, 75 k-points): 13 min on 16 vCPUs (AMD EPYC).", "pydefect, finite-size charge corrections, 39 runs: 1 to 3 s each on 4 vCPUs, summing to 79 s.", "Its runs, timed or not, include those on the perfect crystal, and the semilocal search for the defect's structures."]}}